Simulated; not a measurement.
{"formula": "Li2InVF6", "space_group": "P1", "property": "magnetic ground state among collinear orders", "method": {"name": "r²SCAN+U (U = 1 eV on V)", "program": "dft", "known_error": "On oxides and halides with a U in our tests, it told rightly whether a magnet has a net moment or is an antiferromagnet in 158 of 184, missed measured ordered moments by 0.3 μB on average, and gave an order to 10 of 11 that really have none. Its competing phases and elements may have used any of our builds. Put on one zero, their energies agreed within 0.13 meV per atom in nine of ten, but about one magnetic run in fifty ended in another state."}, "notes": ["The moments are spins alone, and a site's is that within a sphere whose radius is about 0.4 of its atom's shortest bond.", "In our tests on five chlorides and bromides, the gap in r²SCAN with a U was up to 1.5 eV too narrow. We have tested no fluoride, whose gap may be several eV too narrow."], "caution": "Some of these results are doubtful; see the notes after them.", "values": {"magnetic_order": "ferromagnetic", "kind_of_order_is_decided_in_this_method": false, "net_moment_μB_per_formula_unit": 2.0, "magnetisation_T": 0.17, "site_moments_μB": {"V": 1.5}}, "structure": {"cell": {"a": 5.314, "b": 5.733, "c": 5.793, "alpha": 63.49, "beta": 63.16, "gamma": 84.27}, "sites": [["Li", "1a", 0, 0, 0], ["Li", "1a", 0.2427, 0.4243, 0.1031], ["In", "1a", 0.2786, 0.7545, 0.4369], ["V", "1a", 0.5954, 0.1241, 0.5992], ["F", "1a", 0.3035, 0.2711, 0.8568], ["F", "1a", 0.3097, 0.8054, 0.8676], ["F", "1a", 0.3927, 0.2195, 0.366], ["F", "1a", 0.7642, -0.0019, 0.853], ["F", "1a", 0.8341, 0.9366, 0.3783], ["F", "1a", 0.8593, 0.4281, 0.3368]], "relaxed_in": "r²SCAN+U (U = 1 eV on V)", "starting_structure": "a calculated one from the Alexandria database"}, "ground_state": {"method": "r²SCAN+U", "program": "dft", "energy_above_hull_meV_per_atom": 72}, "notes_on_the_results": {"notes": ["The lowest orders that were compared lie within 1 meV per magnetic atom of each other, so in this method the crystal would order only below about 10 K, if at all, unless other pairs of spins couple more strongly.", "The magnetic order is undecided, since the lowest states are too close to rank with confidence. One of them has opposed spins and no net moment, and the values are for another.", "This is the lowest state found from nine collinear starts. With the full k-points, and relaxed only where that promised a gain, the best other state, in which the share of V–V pairs that are opposed is none at 5.31 Å, all at 5.73 Å and none at 5.79 Å, lies within 0.1 meV per V of it. The gap depends on the order: in r²SCAN+U and on the same k-points, another state, with opposed spins and no net moment, has a gap that is 0.08 eV wider.", "The electrons with a U may settle in several states, and this is the lowest that a search found in this cell."]}}